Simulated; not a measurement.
{"property": "XPS core-level shifts at a defect", "host": "hexagonal La₂O₃", "formula": "La2O3", "space_group": "P-3m1", "defect": "Sc on a site of La", "symbol": "Sc_La(0)", "charge": 0, "series": ["Core-level shifts of the host's atoms around a guest on a site of La in hexagonal La₂O₃"], "method": "Every value is calculated by DFT, and not measured, in the plane-wave PAW program VASP 6.6.1. The cell has 120 sites, on a lattice from r²SCAN in our DFT code, with one mean-value k-point, a cutoff of 410 eV and the PAW files La, O and Sc_sv. The start is the lowest state of this charge in an earlier search of many sites, shapes and spins, in r²SCAN and HSE06. Its relaxation is in the meta-GGA r²SCAN, as a closed shell. That state's bonds, charges and core levels are used to choose at most three atoms, within 5.5 Å of the defect. On that structure, r²SCAN, the screened hybrid HSE06 and the GGA PBEsol give each one's binding energy as the difference of two total energies (ΔSCF), without and with a whole core hole. Its electron leaves the cell, the valence electrons relax, and the atoms and the other core electrons are held. The hole has no spin, and there is no spin–orbit coupling. Such an energy holds a constant of the PAW file, so only its shift is given, from a reference in the same supercell. Our own code aligns each cell with the perfect one by its far atoms' core levels, and takes out the potential of a charged defect's images, as Kumagai and Oba's point charges (Phys. Rev. B 89, 195205) in the crystal's calculated static permittivity. Bader charges are from critic2, with the smooth valence density summed in the whole density's basins, so they can differ from all-electron ones. The warm-ups start from neutral atoms' density, which in a charged cell draws a harmless warning from VASP's mixer (BRMIX).", "definitions": "A positive shift is to a higher binding energy. It's that between two peaks of one sample, with one Fermi level, in the limit of few defects. A defect that moves the Fermi level also moves all the peaks together, which isn't counted. A charged defect's own potential is counted, with no screening by free carriers or by a nearby defect of the other sign. The initial-state part is from the Kohn–Sham core level in the ground state, and the screening part is the rest, which is negative where the electrons screen the hole better than at the reference. The final state is the one that an SCF with a closed shell reached, and there are no satellites, widths or intensities. Few atoms lie beside a dilute defect, so a shift doesn't show that its peak could be seen. A small v is a vacancy.", "lab_check": "This method missed its lab check, whose mark was a mean miss of 25%. On 36 shifts of a host's atom with one or two known bonds changed, r²SCAN's mean miss was 0.63 eV, or 56% of the measured shifts' mean size (59% in HSE06 and 52% in PBEsol). Of the 34 that were measured at 0.3 eV or more, it gave 33 the right sign and 1 almost no shift, but it gave the smaller shift of Si–H in silicon the wrong sign. All are lines of O, C, Si, Ge or As, so no metal's line was checked, and none was measured at a lone defect in a bulk crystal. They are of the same bond at a surface, at an interface or in a film, where its strain, screening and charge differ. Our shift was too large in 13 of the 14 where our defect was charged (mostly O–H), and too small in 15 of the 22 where it was neutral. On 6 shifts between two forms of a guest, mostly in heavily doped or implanted samples, r²SCAN's mean miss was 2.55 eV (89%), with every sign right. Most of that miss is from two shifts in SiO₂ between forms of opposite charge, which it made about 2.5 times too large.", "known_error": "In our tests in r²SCAN, a cell about twice as large moved 35 shifts at 16 charged defects by a mean 0.02 eV (1.5% of their mean size) and at most 0.08, and 12 shifts at 6 neutral ones by a mean 0.04 eV (6%) and at most 0.15, at a deep defect in silicon. A cutoff of 600 eV with harder PAW files for the light elements moved 20 shifts by a mean 0.01 eV (0.7%). Like atoms' core levels in the perfect cells differ by up to 0.04 eV, and mostly by under 0.01, so a shift of under 0.1 eV means little. Searching 47 defects again, with three times the random moves, found a state that was over 0.1 eV lower at 5 of their 154 stable charges (3%), all in oxides.", "notes": ["Sc's own line isn't given, as this defect is the reference for Sc's other forms in this crystal."], "lines": [{"line": "O 1s", "atom": "O2", "which": "the O whose bonds the defect changes most, or one of several such, which is on or near a site of its own, 2.0 Å from the nearest part of the defect", "neighbours_in_r²SCAN": "1 Sc at 2.02 Å and 3 La at 2.38 Å", "Bader_charge_in_r²SCAN_e": -1.35, "against": "the line of O on the same kind of site in the perfect crystal", "shift_eV": {"r²SCAN": 0.43, "HSE06": 0.45, "PBEsol": 0.41}, "shift_from_the_mean_line_of_all_its_sites_eV": {"r²SCAN": 0.56, "HSE06": 0.58, "PBEsol": 0.54}, "agreement_between_methods": "The three methods agree on the sign. They span 0.04 eV, or 9% of their mean size.", "parts_in_r²SCAN_eV": {"initial_state": 0.32, "screening": 0.11}, "alignment_and_images_included_in_r²SCAN_eV": -0.12, "reference_sites_in_r²SCAN": [{"share": 0.33, "neighbours": "6 La at 2.73 Å", "Bader_charge_e": -1.44, "shift_from_the_mean_eV": -0.26}, {"is_this_atom's": true, "share": 0.67, "neighbours": "4 La at 2.37 to 2.45 Å", "Bader_charge_e": -1.36, "shift_from_the_mean_eV": 0.13}]}, {"line": "O 1s", "atom": "O6", "which": "of the O at and around the defect, the one with the largest negative initial-state shift, which is on or near a site of its own, 3.2 Å from the nearest part of the defect", "neighbours_in_r²SCAN": "5 La at 2.51 to 2.75 Å and 1 Sc at 3.23 Å", "Bader_charge_in_r²SCAN_e": -1.43, "against": "the line of O on the same kind of site in the perfect crystal", "shift_eV": {"r²SCAN": -0.17, "HSE06": -0.18, "PBEsol": -0.17}, "shift_from_the_mean_line_of_all_its_sites_eV": {"r²SCAN": -0.43, "HSE06": -0.45, "PBEsol": -0.43}, "agreement_between_methods": "The three methods agree on the sign. They span 0.01 eV, or 6% of their mean size.", "parts_in_r²SCAN_eV": {"initial_state": -0.17, "screening": 0.0}, "alignment_and_images_included_in_r²SCAN_eV": -0.12, "reference_sites_in_r²SCAN": [{"is_this_atom's": true, "share": 0.33, "neighbours": "6 La at 2.73 Å", "Bader_charge_e": -1.44, "shift_from_the_mean_eV": -0.26}, {"share": 0.67, "neighbours": "4 La at 2.37 to 2.45 Å", "Bader_charge_e": -1.36, "shift_from_the_mean_eV": 0.13}]}], "structure_in_r²SCAN": {"shape": "One Sc lies 0.50 Å from a 7-fold site of La, with 4 O at 2.02 to 2.03 Å.", "largest_force_eV_per_Å": 0.03, "triplet_above_the_closed_shell_at_this_structure_and_k_point_eV": 4.31, "nearest_and_most_shifted_atoms": {"columns": "atom, x, y and z (Å from the defect's middle), Bader charge (e), and initial-state shift (eV; La 3d and O 1s) from its own site in the perfect crystal, or for one of the defect's own atoms from its reference", "rows": ["Sc1 0.000 0.000 0.000 +2.00 –", "O2 -0.001 0.000 -2.023 -1.35 +0.32", "O3 0.001 -2.027 -0.132 -1.38 +0.17", "O4 -1.758 1.009 -0.133 -1.38 +0.17", "O5 1.758 1.010 -0.135 -1.38 +0.17", "O6 -0.001 2.467 2.081 -1.43 -0.17", "O7 -2.147 -1.239 2.087 -1.43 -0.16", "O8 2.146 -1.238 2.089 -1.43 -0.16", "La9 1.983 1.138 -2.667 +2.09 +0.03", "La10 -1.987 1.139 -2.666 +2.09 +0.03", "La11 -0.001 -2.288 -2.672 +2.09 +0.05", "La12 -1.929 3.369 0.503 +2.10 +0.08", "La13 1.929 3.369 0.503 +2.10 +0.08", "La14 -3.885 -0.024 0.508 +2.10 +0.06", "La15 3.886 -0.024 0.507 +2.10 +0.07", "La16 -1.954 -3.359 0.504 +2.10 +0.08"]}, "primitive_cell_Å": ["3.9352 0.0000 0.0000", "-1.9676 3.4080 0.0000", "0.0000 0.0000 6.1270"], "supercell_matrix": [[2, 4, 0], [2, -2, 0], [-1, -2, -2]], "nearest_image_Å": 13.6}, "run_times": ["r²SCAN relaxation in VASP, with core levels and a triplet's single point (120 atoms): 3,847 s on 16 vCPUs (AMD EPYC).", "r²SCAN relaxation of the perfect cell in VASP, with core levels (120 atoms): 1,021 s on 16 vCPUs (AMD EPYC).", "r²SCAN single point in VASP, and its Bader charges in critic2, 2 runs (120 atoms): 481 to 2,033 s each on 16 vCPUs (AMD EPYC, Intel Xeon).", "r²SCAN single points without a core hole and with each, in VASP, from a semilocal warm-up, 2 runs (120 atoms): 2,306 to 3,818 s each on 16 vCPUs (AMD EPYC).", "HSE06 single point without a core hole, in VASP, from a semilocal warm-up, 2 runs (120 atoms): 1,659 to 1,865 s each on 16 vCPUs (Intel Xeon).", "HSE06 single point with a core hole, in VASP, from a semilocal warm-up, 4 runs (120 atoms): 1,027 to 1,887 s each on 16 vCPUs (AMD EPYC, Intel Xeon).", "PBEsol single points without a core hole and with each, in VASP, from a semilocal warm-up, 2 runs (120 atoms): 730 to 1,007 s each on 16 vCPUs (AMD EPYC).", "PBEsol single point without a core hole, in VASP, from a semilocal warm-up (120 atoms): 292 s on 16 vCPUs (AMD EPYC)."]}